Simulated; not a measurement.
{"formula": "C13H13N3O2", "space_group": "P2_1", "property": "relaxed structure and formation energy", "method": {"name": "r²SCAN+rVV10", "program": "dft", "known_error": "On molecular and organic crystals with hydrogen in our tests, none with a Hubbard U, it put 14 formation energies 0.1 eV per atom below their measured enthalpies, and made volumes 5% too small, on average. Its competing phases and elements may have used any of our builds. Put on one zero, their energies agreed within 0.13 meV per atom in nine of ten, but about one magnetic run in fifty ended in another state."}, "notes": ["The hull is built from a list of measured and predicted phases of these elements, in the same method. Most of those were relaxed by a learned potential and then loosely by DFT, which in a few left the potential's cell as it was.", "The formation energy leaves out zero-point energy, which matters with so much hydrogen, and in our tests those of compounds rich in N–H bonds lay 0.06 to 0.19 eV per atom below their measured enthalpies.", "The cohesive energy is relative to free atoms, and not to free molecules.", "An organic compound can lie far above the hull and still keep, since its bonds change only over high barriers.", "The groups are judged by their atoms' distances, and leave out bonds to metals.", "A label such as C1 counts that element's sites, in the structure's order.", "The formation energy is relative to graphite, H₂ molecules, O₂ molecules and N₂ molecules.", "Our list of phases has no other structure of this formula, so none was compared.", "In a crystal of molecules, the gap in r²SCAN+rVV10 was typically 35 to 45% narrower than by G₀W₀ in our tests."], "values": {"formation_energy_eV_per_atom": -0.068, "energy_above_hull_meV_per_atom": 284, "cohesive_energy_eV_per_atom": 4.93, "band_gap_eV": 2.11, "gap_is_direct": true, "least_direct_gap_eV": 2.11, "density_g_per_cm3": 1.42, "volume_Å3_per_atom": 9.15, "magnetic_order": "none", "covalent_groups_of_non_metals_per_formula_unit": {"C13H13N3O2": 1}, "dimensions_of_bonding": 0, "is_polar": true, "nearest_neighbours_Å": {"H–N": 1.01, "C–H": 1.08, "O–N": 1.23, "C–N": 1.32, "C–C": 1.37}, "neighbours": {"C1": "1 H at 1.08 Å, 1 N at 1.32 Å and 1 C at 1.39 Å (N–C–C 123°)", "C2": "2 C at 1.39 and 1.40 Å and 1 N at 1.42 Å", "C3, C4, C8, C9, C11, C12 and C13": "1 H at 1.08 to 1.09 Å and 2 C at 1.37 to 1.42 Å (C–C–C 118 to 121°)", "C5": "1 H at 1.10 Å, 1 N at 1.45 Å and 2 C at 1.52 Å", "C6": "2 N at 1.34 and 1.35 Å and 1 C at 1.42 Å", "C7": "3 C (2 at 1.39 and 1 at 1.52 Å)", "C10": "3 H at 1.09 Å and 1 C at 1.52 Å", "H1, H2, H3, H4, H5, H6, H7, H8, H9, H10, H11 and H12": "1 C at 1.08 to 1.10 Å", "H13": "1 N at 1.01 Å, facing 1 O at 1.95 Å (N–H···O 163°)", "O1 and O2": "1 N at 1.23 to 1.24 Å", "N1": "2 O at 1.23 and 1.24 Å (122° apart) and 1 C at 1.42 Å", "N2": "2 C at 1.32 and 1.35 Å (117° apart)", "N3": "1 H at 1.01 Å and 2 C at 1.34 and 1.45 Å (C–N–C 124°)"}, "lowest_mixture_of_other_formulas": [{"formula": "NH3·H2O", "space_group": "Pbca", "share_of_atoms": 0.452, "formation_energy_eV_per_atom": -0.675}, {"formula": "C", "share_of_atoms": 0.419}, {"formula": "NH3", "space_group": "P2_13", "share_of_atoms": 0.129, "formation_energy_eV_per_atom": -0.365, "structure_is_from": "the Materials Project"}], "energy_above_that_mixture_meV_per_atom": 284}, "structure": {"cell": {"a": 5.179, "b": 6.253, "c": 17.541, "beta": 92.66}, "sites": [["C", "2a", 0.0182, 0, 0.1666], ["C", "2a", 0.1163, 0.393, 0.8925], ["C", "2a", 0.1209, 0.8954, 0.6011], ["C", "2a", 0.1524, 0.7742, 0.5358], ["C", "2a", 0.2698, 0.0329, 0.7301], ["C", "2a", 0.2873, 0.7639, 0.833], ["C", "2a", 0.3027, 0.8877, 0.662], ["C", "2a", 0.3453, 0.4813, 0.9246], ["C", "2a", 0.3687, 0.6439, 0.5306], ["C", "2a", 0.4022, 0.2458, 0.7159], ["C", "2a", 0.4302, 0.6694, 0.8952], ["C", "2a", 0.4485, 0.1366, 0.4088], ["C", "2a", 0.4803, 0.2579, 0.3434], ["H", "2a", 0.0059, 0.7805, 0.4896], ["H", "2a", 0.0495, 0.4949, 0.3945], ["H", "2a", 0.0623, 0.0588, 0.7362], ["H", "2a", 0.1975, 0.9339, 0.1906], ["H", "2a", 0.2794, 0.0359, 0.4126], ["H", "2a", 0.3124, 0.3239, 0.6659], ["H", "2a", 0.3349, 0.2508, 0.2967], ["H", "2a", 0.3896, 0.3533, 0.7646], ["H", "2a", 0.393, 0.2442, 0.0828], ["H", "2a", 0.3964, 0.5483, 0.4801], ["H", "2a", 0.394, 0.7197, 0.2952], ["H", "2a", 0.4519, 0.4016, 0.9708], ["H", "2a", 0.4544, 0.5026, 0.1769], ["O", "2a", 0.1482, 0.0991, 0.9702], ["O", "2a", 0.1872, 0.6254, 0.1079], ["N", "2a", 0.0213, 0.1951, 0.9199], ["N", "2a", 0.0636, 0.6806, 0.8034], ["N", "2a", 0.3767, 0.9428, 0.8009]], "relaxed_in": "r²SCAN+rVV10", "before_relaxation": {"source": "a measured one from the Crystallography Open Database", "space_group": "P2_1", "cell": {"a": 5.321, "b": 6.293, "c": 17.65, "beta": 93.65}, "sites": [["C", "2a", 0.0124, 0, 0.1674], ["C", "2a", 0.118, 0.3942, 0.8917], ["C", "2a", 0.1266, 0.8843, 0.6012], ["C", "2a", 0.1576, 0.7636, 0.5366], ["C", "2a", 0.2761, 0.0269, 0.7293], ["C", "2a", 0.2922, 0.7597, 0.8324], ["C", "2a", 0.3083, 0.8816, 0.6617], ["C", "2a", 0.3457, 0.4786, 0.924], ["C", "2a", 0.3723, 0.6381, 0.5317], ["C", "2a", 0.4068, 0.2394, 0.716], ["C", "2a", 0.4319, 0.6639, 0.8944], ["C", "2a", 0.4461, 0.1339, 0.4085], ["C", "2a", 0.4757, 0.2556, 0.3433], ["H", "2a", 0.0144, 0.7672, 0.4911], ["H", "2a", 0.0406, 0.482, 0.3943], ["H", "2a", 0.0722, 0.0522, 0.7343], ["H", "2a", 0.1902, 0.9351, 0.1908], ["H", "2a", 0.2782, 0.0379, 0.4121], ["H", "2a", 0.3215, 0.3168, 0.6664], ["H", "2a", 0.331, 0.2539, 0.2969], ["H", "2a", 0.3927, 0.3447, 0.7642], ["H", "2a", 0.3949, 0.2349, 0.0839], ["H", "2a", 0.3973, 0.5424, 0.482], ["H", "2a", 0.3966, 0.7135, 0.2929], ["H", "2a", 0.4485, 0.3973, 0.9702], ["H", "2a", 0.4496, 0.4944, 0.1777], ["O", "2a", 0.1458, 0.1009, 0.9698], ["O", "2a", 0.1825, 0.6318, 0.1085], ["N", "2a", 0.0221, 0.1967, 0.9197], ["N", "2a", 0.0712, 0.6797, 0.8026], ["N", "2a", 0.3817, 0.9377, 0.8004]]}}, "measured": ["Measured at 20 K: a = 5.321 Å, b = 6.293 Å, c = 17.650 Å and β = 93.65° (Cole et al., Acta Crystallographica B, 2002; COD 2103304). The relaxed volume is 3.8% smaller. In the measured cell, the relaxed fractional coordinates put every atom within 0.08 Å of its measured place."], "notes_on_the_results": {"notes": ["DFT reaches this structure both by itself and after a learned potential has taken the relaxation's first steps. No distortion of lower symmetry was looked for, except any that an order of spins or orbitals brings, so the crystal may be unstable against one.", "The strongest bonds, judged by their lengths, form separate C₁₃H₁₃O₂N₃ groups, and the shortest contact between those is H–O at 1.95 Å. Between atoms other than H it is O–N at 2.94 Å.", "No moments survive from a start with parallel spins.", "The band gap is direct, at the zone-boundary point k = (0.5, 0, −0.5). The conduction bands are as low at the zone-boundary point k = (0.5, 0, 0), to within 0.01 eV. Here k is in the reciprocal axes of the conventional cell."]}, "run_times": {"relaxation_and_ground_state": ["The learned potential PET-MAD, first guess at the structure, which DFT may not use (62 atoms): 46 s on 4 vCPUs (AMD EPYC).", "r²SCAN+rVV10 single point, 2 runs (62 atoms, spin-polarised): 21 s (18 k-points) and 22 s (16 k-points) on 16 vCPUs (Intel Xeon).", "r²SCAN+rVV10 relaxation, 5 runs (62 atoms): from 17 s (18 k-points, 2 steps) to 44 s (16 k-points, 13 steps) on 16 vCPUs (Intel Xeon), summing to 2.6 min.", "r²SCAN+rVV10 single point with band energies, 3 runs (62 atoms, 18 k-points): from 36 s (bands at 30 k-points) to 72 s (bands at 58 k-points) on 16 vCPUs (Intel Xeon), summing to 2.5 min.", "Together these used 96 vCPU-minutes."]}}